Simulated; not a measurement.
{"formula": "AlSb", "crystal": "AlSb", "space_group": "F-43m", "property": "how much a point defect lowers the lattice thermal conductivity", "of": {"defect": "H between the atoms", "charge": 1, "unpaired_electrons": 0, "masses_amu": {"H": 1.0}, "1e20_per_cm3_as_percent_of_the_atoms": 0.3}, "series": ["Defects between the atoms in AlSb, at a charge of +1, as scatterers of heat", "H between the atoms in AlSb, at each charge, as a scatterer of heat", "H between the atoms in different crystals, at a charge of +1, as a scatterer of heat"], "method": {"programs": "VASP 6.6.1 for the forces, phono3py 4.13 for three-phonon scattering and the Boltzmann equation, FourPhonon 1.3 for four-phonon scattering, and our own scripts for the sum over the three lowest branches, isotope scattering (by Tamura's formula), relaxations, force constants and T-matrix", "steps": ["The defect's spin and starting structure were taken from a separate search of ours in VASP, among several structures. By that search's energies in r²SCAN+rVV10, set against HSE06's band edges, this is its stable charge for Fermi levels from 0 to 0.66 eV above the valence-band top, in a gap of 1.76 eV.", "It was relaxed in r²SCAN in supercells of 64 and 216 sites, and from r²SCAN's structure in HSE06 and in PBEsol in 64, each at that method's own lattice constants, in a uniform background charge. Since one k-point can distort a defect in the small supercell, r²SCAN relaxed it there with 4 symmetric ones, and the force that one alone then leaves was taken out of the other two methods' relaxations. Its distances and stretching constants are given for the large supercell in r²SCAN, and for the small one in the other two.", "In each of those, force constants were calculated for the guest and its first neighbours, and for any far-moved or spin-bearing atoms and their neighbours, by moves of ±0.02 Å, with symmetry used for equivalent atoms. In r²SCAN's small supercell that was done for the nearest 17 atoms, out to about the second neighbours, and every method takes the outer ones' part from there. HSE06 and PBEsol take the change from the small supercell to the large one from r²SCAN. Further out, to about 12 Å, the change in the force constants comes from the defect's strain and the pure crystal's third-order constants.", "Each phonon's rate of scattering is the T-matrix's, which holds to all orders for one defect in an endless crystal (after Mingo and others, 2010). It's averaged over the defect's orientations, multiplied by the concentration, and added to the phonon's other rates. A rate that is given for a frequency is a weighted mean over the phonons within about 12% of it, each scaled to it as the fourth power (or within about 20% and as the square, for the pure crystal's). So near a sharp resonance it can be far from the rate at that very frequency. Mass and bonds interfere, so their separate parts don't add up to the whole. A resonance here is a frequency at which one scattering channel's phase shift rises through an odd multiple of π/2, where that channel scatters as strongly as it can. It may be sharp or very broad, and is counted only if the shift goes on by at least 0.1π before it falls back. The shifts are found with the crystal's spectrum smoothed over about 0.2% of its highest frequency, so a resonance that needs a sharper feature of that spectrum, such as a flat band's edge, isn't counted. In 200 tests on coarser grids of frequencies and wavevectors, 96% gave the same result within 3%. In the others the lowest resonance moved by up to 60%, or was found on only one grid.", "The pure crystal was relaxed in each method, at 0 K and with no thermal expansion. HSE06's was relaxed in r²SCAN with the hybrid's change in the forces and stress added, as found in a supercell of 64 atoms.", "Its harmonic force constants come from moving each atom by ±0.02 Å, in r²SCAN in a supercell of 216 atoms. HSE06's and PBEsol's are those, plus the method's own difference from r²SCAN in 64 atoms. Each supercell has one k-point, away from Γ, and a cutoff of 420 eV. The dipoles' long-range part has VASP's Born charges in PBEsol, and the electronic permittivity in r²SCAN from our DFT code. It's multiplied by 1.05 in HSE06 and 0.91 in PBEsol, as fitted to their distant force constants.", "Its third- and fourth-order constants were fitted to the forces in small, randomly shaken supercells, in r²SCAN and in PBEsol. HSE06 has no fit of its own. It takes r²SCAN's, with the third order multiplied by 1.04, the ratio of the two methods' cubic forces in one shaken supercell.", "The conductivity is the lattice's alone, with three-phonon, four-phonon and natural isotope scattering, and is a mean over directions unless one is named. Relaxation times were summed over a mesh of 29,791 wavevectors, except in the three lowest branches, which our own script summed over 6,000 distinct ones that crowd towards Γ. There the three- and four-phonon rates are interpolated, with the three-phonon ones near Γ calculated on meshes two and four times as fine. For longer waves than were calculated, both are taken to fall as the square of the frequency. What the full solution of the Boltzmann equation adds to the relaxation times' result was taken from a mesh of 9,261 wavevectors, and the tunnelling between branches was added."], "known_error": "This method missed our pass mark against measurements at 300 K. For 11 impurities that give few free carriers, r²SCAN's added thermal resistivity is typically off by a factor of 1.6, either way, where the mark was 1.5. The worst three are off by 2.5 to 3, and the conductivity itself typically by 22%. Of 21 pairs of their samples that differ clearly, 15 are in the right order. A twelfth impurity gave no result. No interstitial is in that check. It's much worse for dopants that give free carriers. For five in Si, 3C-SiC and GaN, the measured added resistivity is typically four times r²SCAN's, and can be far more, probably because the carriers' own scattering is left out. So these values aren't those of a crystal with that many free carriers. The change in the force constants is cut off beyond the nearest atoms, in every method alike. Against r²SCAN's own forces for a frozen sound wave, on ten dopants, that put the bonds' part of the scattering off by about 10% in the middle of the acoustic band, and by a typical factor of 1.5 (2.7 at worst) at the lowest frequencies tested, either way. Against published calculations of 12 defects, r²SCAN's added resistivity is within 40% for nine. For three shallow dopants it's about two to four times smaller than theirs, which we haven't explained."}, "results": {"r²SCAN": {"mean_conductivity_at_300_K_without_free_carriers_W_per_m_K": {"pure": 62.6, "1e17 per cm³": 62.5, "1e18 per cm³": 62.0, "1e19 per cm³": 57.5, "1e20 per cm³": 38.2, "1e21 per cm³": 16.0}, "defects_per_cm3_that_lower_it_by": {"a tenth": 1.3e+19, "half": 1.8e+20}, "with_1e20_defects_per_cm3": {"fall_at_300_K_percent": 39, "added_thermal_resistivity_at_300_K_m_K_per_kW": 10, "conductivity_at_300_K_with_part_of_the_scattering_W_per_m_K": {"the change of the bonds alone, as if the guest had no mass": 38.4}, "other_conductivities_W_per_m_K": {"at 200 K": {"pure": 104, "with_defects": 53.9}, "at 400 K": {"pure": 42.9, "with_defects": 29.3}, "at 600 K": {"pure": 25.1, "with_defects": 19.6}, "with boundaries that limit free paths to 20 nm, at 300 K": {"pure": 6.33, "with_defects": 5.12}, "with boundaries that limit free paths to 100 nm, at 300 K": {"pure": 17.9, "with_defects": 12.4}, "with boundaries that limit free paths to 1000 nm, at 300 K": {"pure": 42.6, "with_defects": 25.3}}, "below_which_half_of_the_heat_is_carried_by_relaxation_times_at_300_K": {"frequency_THz": {"pure": 1.9}, "free_path_nm": {"pure": 350}}, "mean_scattering_rates_of_phonons_at_300_K_per_ns": {"0.5 THz": {"by_the_defects": 0.02, "by_their_bonds_alone": 0.02, "in_the_pure_crystal": 1.5}, "1 THz": {"by_the_defects": 0.47, "by_their_bonds_alone": 0.46, "in_the_pure_crystal": 2.8}, "1.5 THz": {"by_the_defects": 34, "by_their_bonds_alone": 32, "in_the_pure_crystal": 8.6}, "2 THz": {"by_the_defects": 39, "by_their_bonds_alone": 38, "in_the_pure_crystal": 19}, "3 THz": {"by_the_defects": 16, "by_their_bonds_alone": 16, "in_the_pure_crystal": 14}}}, "lowest_resonance": "none up to 3.7 THz, below which over 90% of the pure crystal's heat is carried", "the_guest's_neighbours": [{"to": "1 Al", "distance_Å": 1.77, "stretching_constant_eV_per_Å2": 2.6}, {"to": "1 Sb", "distance_Å": 1.78, "stretching_constant_eV_per_Å2": 7.6}, {"to": "3 Sb", "distance_Å": 3.45, "stretching_constant_eV_per_Å2": 0.4}, {"to": "1 Al", "distance_Å": 3.49, "stretching_constant_eV_per_Å2": 0.2}, {"to": "2 Al", "distance_Å": 3.51, "stretching_constant_eV_per_Å2": 0.2}], "principal_stiffnesses_against_moving_that_atom_alone_eV_per_Å2": {"H": [0.4, 0.4, 12.3]}}, "PBEsol": {"mean_conductivity_at_300_K_without_free_carriers_W_per_m_K": {"pure": 40.7, "1e17 per cm³": 40.6, "1e18 per cm³": 40.1, "1e19 per cm³": 36.3, "1e20 per cm³": 23.7, "1e21 per cm³": 10.0}, "defects_per_cm3_that_lower_it_by": {"a tenth": 9.1e+18, "half": 1.6e+20}, "with_1e20_defects_per_cm3": {"fall_at_300_K_percent": 42, "added_thermal_resistivity_at_300_K_m_K_per_kW": 18, "conductivity_at_300_K_with_part_of_the_scattering_W_per_m_K": {"the change of the bonds alone, as if the guest had no mass": 24.0}, "other_conductivities_W_per_m_K": {"at 200 K": {"pure": 68.7, "with_defects": 33.6}, "at 400 K": {"pure": 28.0, "with_defects": 18.3}, "at 600 K": {"pure": 16.6, "with_defects": 12.4}, "with boundaries that limit free paths to 20 nm, at 300 K": {"pure": 5.02, "with_defects": 4.05}, "with boundaries that limit free paths to 100 nm, at 300 K": {"pure": 12.2, "with_defects": 8.44}, "with boundaries that limit free paths to 1000 nm, at 300 K": {"pure": 25.9, "with_defects": 15.3}}, "below_which_half_of_the_heat_is_carried_by_relaxation_times_at_300_K": {"frequency_THz": {"pure": 1.3}, "free_path_nm": {"pure": 400}}, "mean_scattering_rates_of_phonons_at_300_K_per_ns": {"0.5 THz": {"by_the_defects": 0.078, "by_their_bonds_alone": 0.077, "in_the_pure_crystal": 1.7}, "1 THz": {"by_the_defects": 4.1, "by_their_bonds_alone": 3.7, "in_the_pure_crystal": 3.1}, "1.5 THz": {"by_the_defects": 53, "by_their_bonds_alone": 53, "in_the_pure_crystal": 17}, "2 THz": {"by_the_defects": 31, "by_their_bonds_alone": 31, "in_the_pure_crystal": 35}, "3 THz": {"by_the_defects": 8.3, "by_their_bonds_alone": 8.3, "in_the_pure_crystal": 35}}}, "lowest_resonance": {"frequency_THz": 1.3}, "the_guest's_neighbours": [{"to": "1 Al", "distance_Å": 1.78, "stretching_constant_eV_per_Å2": 2.6}, {"to": "1 Sb", "distance_Å": 1.79, "stretching_constant_eV_per_Å2": 7.3}, {"to": "2 Sb", "distance_Å": 3.43, "stretching_constant_eV_per_Å2": 0.4}, {"to": "1 Sb", "distance_Å": 3.46, "stretching_constant_eV_per_Å2": 0.3}, {"to": "1 Al", "distance_Å": 3.47, "stretching_constant_eV_per_Å2": 0.1}, {"to": "2 Al", "distance_Å": 3.5, "stretching_constant_eV_per_Å2": 0.2}], "principal_stiffnesses_against_moving_that_atom_alone_eV_per_Å2": {"H": [0.2, 0.3, 11.5]}}}, "structure": {"host": {"cell_in_Å": {"r²SCAN": {"a": 6.184}, "PBEsol": {"a": 6.169}}, "sites_in_r²SCAN": [["Al", "4a", 0.0, 0.0, 0.0], ["Sb", "4c", 0.25, 0.25, 0.25]], "starting_structure": "a measured one from the Crystallography Open Database"}, "the_guest's_place_in_r²SCAN_as_fractions_of_the_cell": [0.122, 0.874, 0.874], "nearby_atoms_in_r²SCAN_in_Å_from_the_guest_with_x_along_a_and_y_in_the_plane_of_a_and_b": [["H", 0.0, 0.0, 0.0], ["Al", -1.01, 1.03, 1.03], ["Sb", 1.05, -1.02, -1.02], ["Sb", -2.36, -0.79, 2.38], ["Sb", -2.36, 2.38, -0.79], ["Sb", 0.81, 2.38, 2.38], ["Al", -0.82, -2.4, -2.4], ["Al", 2.42, -2.4, 0.85], ["Al", 2.42, 0.85, -2.4], ["Sb", -2.31, -3.87, -0.75], ["Sb", -2.31, -0.75, -3.87], ["Al", -3.88, -2.31, 0.77], ["Al", -3.88, 0.77, -2.31], ["Sb", 0.77, -3.87, 2.34], ["Sb", 0.77, 2.34, -3.87], ["Al", -0.75, 3.9, -2.31], ["Al", -0.75, -2.31, 3.9], ["Sb", 3.89, -0.75, 2.34], ["Sb", 3.89, 2.34, -0.75], ["Al", 2.33, 3.9, 0.77], ["Al", 2.33, 0.77, 3.9]]}, "notes": {"on all the methods": ["These values are for this defect alone, spread at random, with no clusters or precipitates. The higher concentrations may be far more than the crystal can dissolve.", "A charged defect comes with free carriers or with other defects that balance its charge, and their own scattering is left out, as is any heat that carriers conduct. For a shallow dopant, the free carriers can scatter more than the dopant does.", "The charge's pull on the ions is included only within the supercell. In 16 tests in r²SCAN, carrying it on to 11 Å by Coulomb's law typically raised the added resistivity by about 10% (from −4 to +21%), so it's probably a little low here, unless other charges screen that pull. The rates at the lowest frequencies typically rose by half, and at most nearly threefold, while some others fell. In 56 more tests it moved the lowest resonance by over 10% in about a tenth, and at most by a factor of two.", "Spin–orbit coupling is left out.", "In r²SCAN, the added resistivity at 1e20 per cm³ changes by 0.68% without the finest mesh of wavevectors, by relaxation times, and by 1% if the second neighbours' own force constants come from the strain alone.", "The pure crystal's own force constants and scattering rates were calculated once beforehand, in 218 core-hours, which the runs below leave out.", "VASP prints its BRMIX warning once in a charged cell's first, rough run, since that starts from neutral atoms' density. That one is harmless."], "on r²SCAN": ["The guest is held so loosely that it would move by 0.34 Å (root mean square) along its softest direction at 300 K, against 0.10 Å in the pure crystal. Harmonic force constants describe that poorly, so these values are rough.", "Left free, it lost some of the symmetry of r²SCAN's structure in the small supercell, but gained under 1 meV by that. The single k-point lacks that symmetry too and is the likely cause, so it was relaxed again with the symmetry held, and that is the structure used."], "on HSE06": ["The guest is held so loosely that it would move by 0.35 Å (root mean square) along its softest direction at 300 K, against 0.10 Å in the pure crystal. Harmonic force constants describe that poorly, so these values are rough."], "on PBEsol": ["The guest is held so loosely that it would move by 0.47 Å (root mean square) along its softest direction at 300 K, against 0.11 Å in the pure crystal. Harmonic force constants describe that poorly, so these values are rough.", "Left free, it lost some of the symmetry of r²SCAN's structure in the small supercell, but gained under 1 meV by that. The single k-point lacks that symmetry too and is the likely cause, so it was relaxed again with the symmetry held, and that is the structure used."]}, "run_times": ["r²SCAN relaxation in VASP, 10 runs (65 to 217 atoms): 323 to 1,866 s each on 32 vCPUs (AMD EPYC, Intel Xeon).", "r²SCAN relaxation in VASP (65 atoms): 90 s on 16 vCPUs (Intel Xeon).", "r²SCAN force constants in VASP, 2 runs (65 atoms): 432 to 1,908 s each on 16 vCPUs (AMD EPYC, Intel Xeon).", "the change in the force constants, and the supercell's stability, 4 runs: 2 s each on 4 vCPUs (AMD EPYC, Intel Xeon).", "r²SCAN force constants in VASP, 7 runs (217 atoms): 1,115 to 2,818 s each on 32 vCPUs (AMD EPYC, Intel Xeon).", "the change in the force constants, matched between the supercells, 3 runs: 1 to 2 s each on 4 vCPUs (Intel Xeon).", "the T-matrix, and the Boltzmann equation in phono3py, 3 runs: 314 to 443 s each on 16 vCPUs (AMD EPYC, Intel Xeon).", "the scattering's phase shifts, for any resonances, 3 runs: 65 to 84 s each on 16 vCPUs (Intel Xeon).", "HSE06 relaxation in VASP (65 atoms): 825 s on 16 vCPUs (AMD EPYC).", "HSE06 force constants in VASP, 3 runs (65 atoms): 526 to 1,891 s each on 16 vCPUs (AMD EPYC, Intel Xeon).", "PBEsol relaxation in VASP, 3 runs (65 atoms): 75 to 327 s each on 16 vCPUs (AMD EPYC).", "PBEsol force constants in VASP (65 atoms): 453 s on 16 vCPUs (AMD EPYC)."]}